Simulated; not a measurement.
{"material": "amorphous SiO₂/largely crystalline HfO₂ with an oxide layer of 75% Ba and 25% Dy", "family": "dipole layers between amorphous silica and largely crystalline hafnia", "design": {"dopant": "Ba", "codopant": "Dy", "share": 25}, "added_cations_1e14_per_cm2": {"Ba": 5.44, "Dy": 1.81}, "method": "Learned potentials made this structure. NEP89 quenched the two films, and PET-MAD relaxed them, and then, with every mass set to 25 u, melted the middle of the stack at 5000 K, held it at 3200 K for 4.5 ps, cooled it to 1400 K in 9 ps and then to 100 K, and relaxed it. r²SCAN in our DFT code at 500 eV (PAW, Γ point, dipole correction) then relaxed it for up to 12 steps, towards 0.12 eV/Å. Atoms tagged 0 stayed where the potentials put them, and those tagged 2 moved as one body. The undoped stacks' and crystalline oxides' values were calculated beforehand in our DFT code, with the same PAW files. A threshold shift is the vacuum step of a blank, which is the same stack with a layer of HfO₂, less this stack's. The learned potential is poor for open 4f shells, so it melted Y in place of Dy, and only the DFT relaxation tells the two apart. There Dy is trivalent, with its 4f electrons held in the core, so their levels are left out of the gap.", "check_against_measurements": "This method missed its check: for six elements, differences between mean shifts were 0.32 V off, where 0.25 was allowed and predicting no change gives 0.44. That supports a large change's direction, and not its size. The other quantities are unchecked. No measured shift was compared for Ba. Measured with Dy alone, in other stacks: about −0.25 V from a 1 nm cap, of which an unknown share reached the interface (Van Elshocht et al., Journal of Vacuum Science and Technology B 27, 209, 2009).", "limits": "There is no silicon channel, gate metal or fixed charge, and the layer was put at the interface by hand. The potentials have no explicit long-range electrostatics. PET-MAD's energies favour large dipoles more than r²SCAN's do, so it probably exaggerates differences between layers. The slab's free faces can set its gap. The melt's height is fixed by an assumed volume for each oxide, which the added thickness mostly repeats.", "note": "This is one small glass. Its step scatters from glass to glass by 0.6 to 1.2 V, depending on the layer, so only the mean of many is a prediction. A state's shares are as our DFT code divides it among the atoms, and another division would give other shares.", "caution": "Some of these results are doubtful; see the notes after them.", "zero_of_the_shifts": "The blank only adds HfO₂ to HfO₂, which should shift nothing, yet its vacuum step lies 0.26 ± 0.05 V from that of the stack with no layer, for an unknown cause. So the zero of these shifts is unsure by about that much, and those from the blank were mostly more negative than the measured ones.", "threshold_shift_of_all_cells_V": {"mean": -1.202, "standard_error": 0.08, "cells": 128, "mean_from_the_stack_with_no_layer": -0.937}, "r2SCAN": {"vacuum_step_hafnia_less_silica_eV": 0.22, "slab_gap_eV": 3.526, "highest_filled_state_shares": {"O": 0.94, "Si": 0.0, "Hf": 0.05, "Ba": 0.01, "Dy": 0.0}, "lowest_empty_state_shares": {"O": 0.69, "Si": 0.27, "Hf": 0.01, "Ba": 0.03, "Dy": 0.0}, "threshold_shift_V": -1.91, "largest_force_left_eV_per_angstrom": 1.786, "dopants": {"Ba": {"effective_coordination_number": 6.21, "oxygen_bond_angstrom": 2.722, "share_of_its_oxygens_on_Si": 0.59, "share_of_its_oxygens_on_Hf": 0.47}, "Dy": {"effective_coordination_number": 4.72, "oxygen_bond_angstrom": 2.208, "share_of_its_oxygens_on_Si": 0.4, "share_of_its_oxygens_on_Hf": 0.5}}, "Si_O_Si_bridges": 42, "oxygens_on_one_Si": 12, "O_O_bonds": 0}, "structure_from_the_learned_potentials": {"cell_angstrom": [10.5, 10.5, 30.0], "elements": "O O O O O O O O O Si O O Si Si O Si Si Si O O O O O O O Si O O O O O Si O O O O O O O O O O Si Si Si O Si O O O Si O O O Si Si O O Si Si Si O Si O Si Si O O Si O Si Si O Hf O O O O O O O Hf Hf O O O Hf Hf O Hf O O O Hf Hf O Hf O O O Hf O O O O O O Hf O O O O Hf O O Hf O Hf Hf O O O O Hf O Hf O O O O O Hf O Hf Hf O Hf Hf O Hf O Hf O O Ba O O O Ba O Dy O Dy Ba O O O Ba O Ba Ba", "tags": "10010001001010111010110111011000110111100011001000000010111011111011000022212112122111212112221111111212121121222111112212211211122222122122212211111111111111111", "positions_angstrom": [[4.331, 1.91, 9.769], [7.977, 2.748, 7.095], [0.426, 9.484, 7.677], [9.929, 8.471, 12.456], [2.584, 2.646, 5.967], [4.185, 0.449, 6.428], [9.515, 9.741, 5.49], [2.022, 6.169, 10.25], [2.039, 4.202, 7.994], [7.746, 1.691, 8.29], [10.36, 3.681, 11.62], [6.371, 1.012, 7.833], [2.827, 1.249, 9.623], [0.568, 9.525, 6.051], [7.527, 6.605, 12.756], [5.384, 5.247, 9.831], [3.019, 7.021, 11.297], [9.56, 9.828, 8.465], [5.566, 10.344, 10.657], [1.297, 8.131, 5.553], [8.525, 6.184, 10.364], [3.068, 10.178, 9.963], [8.597, 4.931, 5.853], [7.576, 8.604, 11.183], [7.173, 1.998, 9.822], [3.948, 4.31, 12.094], [0.085, 3.268, 6.465], [5.984, 5.931, 14.738], [6.005, 6.581, 10.522], [8.351, 9.051, 7.709], [9.152, 0.88, 8.295], [5.559, 10.349, 7.086], [4.564, 3.72, 13.46], [2.279, 7.619, 12.563], [2.138, 6.81, 7.729], [1.698, 1.788, 10.631], [9.703, 9.543, 10.041], [5.859, 1.916, 12.089], [2.457, 3.891, 11.828], [9.245, 4.48, 8.437], [2.243, 1.184, 8.12], [7.773, 6.522, 7.804], [7.388, 7.016, 11.225], [7.706, 0.256, 17.078], [9.147, 3.828, 6.929], [1.614, 5.299, 5.67], [6.011, 2.92, 13.402], [8.038, 7.598, 5.468], [1.598, 0.23, 5.718], [6.657, 4.666, 9.064], [1.607, 3.85, 6.475], [4.051, 5.562, 8.987], [10.165, 6.702, 6.833], [6.602, 9.758, 5.947], [5.767, 1.493, 10.518], [1.216, 6.734, 6.394], [3.974, 5.948, 12.165], [8.55, 10.293, 18.414], [4.504, 9.413, 9.811], [2.69, 1.112, 6.55], [7.335, 5.529, 14.006], [1.76, 4.112, 18.779], [9.0, 9.414, 11.551], [4.012, 8.026, 10.493], [1.171, 2.837, 11.84], [8.066, 5.465, 8.985], [5.016, 4.095, 10.903], [8.628, 0.252, 12.348], [8.619, 6.443, 6.432], [5.19, 9.317, 8.318], [2.451, 5.576, 8.742], [8.099, 9.102, 6.097], [5.561, 3.882, 22.715], [4.092, 7.383, 24.102], [2.796, 2.136, 24.477], [4.432, 7.69, 19.264], [5.238, 9.132, 24.528], [9.266, 5.656, 20.685], [9.687, 3.97, 18.802], [8.091, 3.884, 22.525], [4.533, 4.68, 17.731], [6.678, 5.632, 23.006], [1.427, 2.136, 23.002], [1.867, 8.937, 20.782], [4.31, 7.791, 16.084], [9.476, 9.156, 20.548], [1.428, 9.134, 23.0], [0.552, 2.293, 19.033], [10.489, 2.132, 24.529], [5.305, 2.771, 17.95], [6.816, 5.781, 20.853], [2.797, 9.137, 24.475], [2.795, 5.639, 24.476], [4.091, 0.383, 24.105], [8.197, 3.744, 20.31], [1.057, 2.124, 17.006], [2.982, 3.843, 20.431], [3.855, 10.059, 17.826], [6.773, 1.464, 17.623], [4.323, 2.587, 19.675], [5.134, 8.605, 17.541], [2.841, 7.384, 22.518], [2.51, 10.355, 15.035], [5.236, 5.632, 24.528], [1.271, 0.421, 19.045], [8.046, 5.636, 24.482], [6.983, 2.027, 20.874], [5.631, 5.763, 19.168], [0.311, 3.885, 22.716], [6.864, 9.201, 20.817], [0.312, 7.385, 22.715], [10.49, 9.134, 24.528], [9.342, 7.384, 24.108], [0.771, 9.285, 17.141], [1.612, 2.402, 20.824], [2.876, 7.193, 20.402], [6.794, 4.06, 18.898], [2.196, 0.295, 16.824], [4.09, 3.882, 24.106], [8.092, 0.384, 22.523], [3.81, 2.13, 16.835], [8.048, 2.136, 24.483], [8.093, 7.383, 22.524], [0.517, 9.027, 19.132], [9.596, 7.304, 18.73], [6.679, 2.135, 23.008], [4.135, 5.501, 20.533], [9.402, 1.949, 20.198], [1.573, 5.576, 20.903], [2.841, 0.385, 22.519], [5.563, 0.385, 22.716], [9.344, 0.383, 24.106], [0.313, 0.384, 22.712], [1.427, 5.636, 23.002], [0.199, 5.648, 19.342], [5.238, 2.133, 24.532], [6.679, 9.134, 23.005], [8.186, 0.304, 20.399], [5.565, 7.383, 22.715], [9.341, 3.884, 24.109], [8.047, 9.137, 24.481], [8.131, 7.469, 20.283], [2.839, 3.885, 22.521], [10.489, 5.635, 24.53], [4.028, 0.126, 20.341], [8.748, 5.592, 14.766], [6.849, 7.27, 18.583], [6.389, 1.993, 14.61], [0.044, 5.978, 12.657], [2.314, 5.268, 15.123], [3.872, 6.477, 14.511], [1.588, 7.182, 18.882], [2.535, 3.84, 16.659], [9.191, 7.973, 16.22], [7.184, 4.052, 13.222], [1.123, 2.036, 13.217], [6.731, 9.474, 16.649], [6.564, 10.162, 13.824], [8.617, 0.38, 15.764], [1.55, 10.087, 12.81], [9.299, 2.355, 14.24]]}, "structure_after_r2SCAN": {"cell_angstrom": [10.5, 10.5, 30.0], "elements": "O O O O O O O O O Si O O Si Si O Si Si Si O O O O O O O Si O O O O O Si O O O O O O O O O O Si Si Si O Si O O O Si O O O Si Si O O Si Si Si O Si O Si Si O O Si O Si Si O Hf O O O O O O O Hf Hf O O O Hf Hf O Hf O O O Hf Hf O Hf O O O Hf O O O O O O Hf O O O O Hf O O Hf O Hf Hf O O O O Hf O Hf O O O O O Hf O Hf Hf O Hf Hf O Hf O Hf O O Ba O O O Ba O Dy O Dy Ba O O O Ba O Ba Ba", "tags": "10010001001010111010110111011000110111100011001000000010111011111011000022212112122111212112221111111212121121222111112212211211122222122122212211111111111111111", "positions_angstrom": [[4.323, 1.892, 9.772], [7.977, 2.748, 7.095], [0.426, 9.484, 7.677], [9.664, 8.494, 12.565], [2.584, 2.646, 5.967], [4.185, 0.449, 6.428], [9.515, 9.741, 5.49], [1.99, 6.153, 10.198], [2.039, 4.202, 7.994], [7.746, 1.691, 8.29], [10.35, 3.499, 11.662], [6.371, 1.012, 7.833], [2.828, 1.22, 9.621], [0.568, 9.525, 6.051], [7.604, 6.419, 12.78], [5.379, 5.228, 9.829], [2.949, 7.071, 11.234], [9.56, 9.828, 8.465], [5.555, 10.321, 10.646], [1.297, 8.131, 5.553], [8.528, 6.164, 10.362], [3.067, 10.146, 9.939], [8.597, 4.931, 5.853], [7.437, 8.498, 11.198], [7.143, 1.997, 9.832], [3.859, 4.396, 12.011], [0.085, 3.268, 6.465], [6.232, 5.651, 14.843], [5.983, 6.495, 10.617], [8.351, 9.051, 7.709], [9.152, 0.88, 8.295], [5.559, 10.349, 7.086], [4.401, 3.719, 13.382], [1.992, 7.796, 12.223], [2.138, 6.81, 7.729], [1.699, 1.704, 10.656], [9.626, 9.466, 10.04], [5.706, 1.826, 12.138], [2.452, 3.909, 11.512], [9.245, 4.48, 8.437], [2.243, 1.184, 8.12], [7.773, 6.522, 7.804], [7.385, 6.904, 11.282], [7.455, 0.002, 16.496], [9.147, 3.828, 6.929], [1.614, 5.299, 5.67], [5.814, 2.874, 13.403], [8.038, 7.598, 5.468], [1.598, 0.23, 5.718], [6.657, 4.666, 9.064], [1.607, 3.85, 6.475], [4.051, 5.562, 8.987], [10.165, 6.702, 6.833], [6.602, 9.758, 5.947], [5.748, 1.47, 10.529], [1.216, 6.734, 6.394], [3.83, 6.012, 12.217], [8.603, 10.098, 17.587], [4.501, 9.385, 9.796], [2.69, 1.112, 6.55], [7.465, 5.234, 13.951], [1.351, 3.726, 17.803], [8.812, 9.387, 11.528], [4.052, 7.981, 10.439], [1.26, 2.825, 11.843], [8.066, 5.465, 8.985], [4.998, 4.105, 10.92], [8.354, 0.284, 12.131], [8.619, 6.443, 6.432], [5.19, 9.317, 8.318], [2.451, 5.576, 8.742], [8.099, 9.102, 6.097], [5.16, 3.559, 21.82], [3.69, 7.06, 23.207], [2.394, 1.813, 23.582], [4.163, 7.603, 18.767], [4.836, 8.81, 23.633], [8.908, 5.359, 19.759], [9.281, 3.641, 17.917], [7.689, 3.561, 21.63], [4.231, 4.429, 16.456], [6.276, 5.31, 22.111], [1.026, 1.813, 22.107], [1.392, 8.634, 19.928], [4.16, 7.58, 15.751], [9.057, 8.848, 19.706], [1.027, 8.812, 22.105], [0.126, 1.925, 18.17], [10.088, 1.81, 23.634], [5.013, 2.479, 16.822], [6.432, 5.314, 19.936], [2.395, 8.814, 23.58], [2.393, 5.316, 23.581], [3.69, 0.06, 23.21], [7.782, 3.477, 19.418], [0.531, 1.649, 16.109], [2.55, 3.562, 19.493], [3.629, 9.846, 17.162], [6.394, 0.895, 17.348], [3.965, 2.507, 18.608], [5.001, 8.439, 17.138], [2.44, 7.062, 21.623], [2.864, 9.984, 14.379], [4.835, 5.309, 23.632], [0.996, 0.108, 18.187], [7.644, 5.312, 23.586], [6.567, 1.774, 20.029], [5.306, 5.395, 18.234], [-0.09, 3.562, 21.821], [6.47, 8.935, 19.867], [-0.089, 7.062, 21.82], [10.088, 8.811, 23.633], [8.941, 7.061, 23.213], [0.538, 8.98, 16.233], [1.249, 2.055, 19.917], [2.482, 6.945, 19.52], [6.424, 3.722, 17.892], [2.007, -0.085, 16.074], [3.689, 3.559, 23.211], [7.69, 0.061, 21.628], [3.336, 1.743, 16.071], [7.646, 1.813, 23.587], [7.691, 7.06, 21.628], [0.11, 8.772, 18.27], [9.234, 7.046, 17.85], [6.277, 1.812, 22.112], [3.697, 5.205, 19.404], [9.01, 1.674, 19.397], [1.17, 5.25, 19.976], [2.44, 0.062, 21.624], [5.162, 0.062, 21.82], [8.942, 0.06, 23.211], [-0.089, 0.061, 21.816], [1.025, 5.313, 22.107], [-0.172, 5.345, 18.382], [4.836, 1.81, 23.637], [6.278, 8.811, 22.11], [7.729, 0.066, 19.519], [5.164, 7.06, 21.819], [8.94, 3.561, 23.214], [7.645, 8.814, 23.585], [7.826, 7.174, 19.438], [2.437, 3.562, 21.626], [10.087, 5.312, 23.635], [3.647, 0.091, 19.517], [8.927, 5.131, 14.57], [6.507, 6.945, 17.83], [5.907, 2.124, 14.771], [0.188, 5.908, 12.636], [1.908, 5.083, 14.448], [4.031, 5.709, 14.784], [1.229, 6.906, 17.978], [1.926, 3.282, 15.607], [8.994, 7.881, 15.303], [7.088, 3.825, 13.135], [1.44, 2.198, 13.312], [6.592, 9.157, 16.071], [6.028, 9.998, 13.561], [8.061, 0.397, 15.106], [1.292, 10.094, 12.498], [9.286, 2.28, 13.938]]}, "notes_on_the_results": {"known_limit": "Where our DFT code holds a lanthanide's 4f shell in the core, it uses pslibrary's PAW files with an added f projector. That projector was set by agreement with VASP, so a repeat in VASP isn't wholly independent. "}, "run_times": ["melt and quench of 2 cells with the learned potential PET-MAD, 64 runs (161 atoms): 2,192 to 5,043 s each on 4 vCPUs (AMD EPYC, Intel Xeon).", "r²SCAN relaxation in our DFT code, 128 runs (161 atoms): 113 to 1,314 s each on 16 vCPUs (AMD EPYC, Intel Xeon).", "HSE06 single point in our DFT code, 4 runs (161 atoms): 537 to 1,134 s each on 16 vCPUs (AMD EPYC, Intel Xeon)."]}